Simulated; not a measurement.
{"formula": "Na4WO5", "space_group": "P-1", "property": "electronic permittivity and Born charges", "method": {"name": "HSE06 perturbation theory, with the ions held, on the structure from r²SCAN", "program": "our DFT code", "known_error": "In our tests of HSE06 on 19 crystals without moments, the electronic permittivity was typically 2% from the measured one, and at worst 35% too low."}, "notes": ["The indices and the reflectance, at normal incidence, hold well below the gap and above the vibrations, and the polarisability is by Clausius and Mossotti's relation. A single permittivity is a mean over directions, and the single index and the reflectance follow from the mean electronic permittivity. The principal indices are listed lowest first, and the birefringence is their spread.", "Tensors have x along a and y in the plane of a and b, and a Born tensor is that of the atom at its site's listed position, with a row for each direction of the field. An element's sites are numbered in the structure's order.", "The structure's stability wasn't tested in HSE06.", "The values leave out spin–orbit coupling.", "The remaining notes are on the crystal's structure and ground state.", "In a wide-gap oxide of Ti, V, Nb, Ta, Mo or W, the gap in r²SCAN is typically 0 to 15% below the measured edge of absorption, by our tests."], "structure": {"cell": {"a": 5.635, "b": 5.657, "c": 8.425, "alpha": 101.3, "beta": 109.23, "gamma": 102.13}, "sites": [["Na", "1a", 0, 0, 0], ["Na", "1g", 0, 0.5, 0.5], ["Na", "2i", 0.1947, 0.4873, 0.9042], ["Na", "2i", 0.1977, 0.0019, 0.3974], ["Na", "2i", 0.378, 0.49, 0.2918], ["W", "2i", 0.3974, 0.9978, 0.793], ["O", "2i", 0.0642, 0.7796, 0.7585], ["O", "2i", 0.2402, 0.2107, 0.6841], ["O", "2i", 0.2602, 0.7864, 0.1563], ["O", "2i", 0.4076, 0.7802, 0.5995], ["O", "2i", 0.4222, 0.1923, 0.0363]], "relaxed_in": "r²SCAN", "starting_structure": "a calculated one from the Materials Project"}, "values": {"electronic_permittivity": 3.06, "refractive_index": 1.75, "principal_refractive_indices": [1.698, 1.77, 1.779], "birefringence": 0.08, "reflectance_below_the_gap": 0.074, "electronic_polarisability_Å3_per_formula_unit": 11.5, "electronic_permittivity_tensor": [[3.09, 0.12, 0.03], [0.12, 2.97, -0.04], [0.03, -0.04, 3.12]], "born_charges_e": [{"site": "Na1", "mean": 0.94, "tensor": [[1.44, -0.18, -0.06], [-0.01, 0.6, -0.07], [-0.01, -0.08, 0.79]]}, {"site": "Na2", "mean": 1.15, "tensor": [[0.8, -0.06, 0.27], [-0.07, 1.33, 0.1], [0.28, 0.15, 1.32]]}, {"site": "Na3", "mean": 1.08, "tensor": [[1.0, 0.09, 0], [-0.02, 1.42, 0.18], [0.05, 0.08, 0.8]]}, {"site": "Na4", "mean": 1.02, "tensor": [[1.19, 0, 0.02], [-0.01, 0.63, -0.2], [0, -0.17, 1.24]]}, {"site": "Na5", "mean": 1.19, "tensor": [[1.12, 0.02, -0.12], [0.05, 1.39, 0.09], [-0.19, 0.15, 1.06]]}, {"site": "W", "mean": 5.72, "tensor": [[5.78, 0.55, 0.12], [0.58, 5.23, -0.28], [0.13, -0.31, 6.16]]}, {"site": "O1", "mean": -2.04, "tensor": [[-2.7, -1.0, -0.35], [-0.95, -1.95, -0.17], [-0.36, -0.21, -1.47]]}, {"site": "O2", "mean": -1.9, "tensor": [[-1.59, 0.75, -0.51], [0.71, -2.4, 0.75], [-0.57, 0.87, -1.69]]}, {"site": "O3", "mean": -2.03, "tensor": [[-2.77, -1.1, -0.23], [-0.99, -1.97, -0.18], [-0.21, -0.1, -1.36]]}, {"site": "O4", "mean": -1.97, "tensor": [[-1.66, 0.36, 0.79], [0.27, -1.46, -0.57], [0.89, -0.77, -2.78]]}, {"site": "O5", "mean": -2.12, "tensor": [[-1.49, 0.45, 0.18], [0.41, -1.86, 0.37], [0.11, 0.44, -3.02]]}]}, "ground_state": {"method": "r²SCAN", "program": "our DFT code", "energy_above_hull_meV_per_atom": 0, "magnetic_order": "none"}, "notes_on_the_results": {"notes": ["The remaining notes are on the crystal's structure and ground state.", "An estimate puts this formula's other structure higher. It rests on a stored DFT result in VASP's r²SCAN+rVV10, shifted by a fit to the scale of our DFT code's r²SCAN. Only the shift depends on a structure that a learned potential relaxed."]}, "run_times": {"this_property": ["Our DFT code, HSE06 single point (20 atoms, 12 k-points): 13 s on 16 vCPUs (AMD EPYC).", "Our DFT code, HSE06 DFPT permittivity and Born charges with their ground state (20 atoms, 12 k-points, further k-points of its own for the field's response): 68 s on 16 vCPUs (AMD EPYC).", "Together these used 22 vCPU-minutes."]}}